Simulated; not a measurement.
{"formula": "Hf3N4", "space_group": "I-43d", "property": "point defect", "of": {"defect": "Sc on Hf's site"}, "method": {"name": "HSE06 supercell at one k-point, with the atoms held where r²SCAN left them after a search in PBEsol, and corrected for its size", "program": "VASP 6.6.1, with our DFT code for the band gap and the permittivities, and pydefect 0.10.1 for the correction", "known_error": "Only two deep acceptors' levels were checked, which were 0.06 and 0.13 eV deeper than measured."}, "notes": ["Charges from +1 to −1 were calculated, in a supercell of 56 atoms whose images lie 9.5 Å apart. There, at one mean-value k-point, away from Γ, VASP relaxed eight defect structures with PBEsol, and then, with r²SCAN, the best at each charge that the defect held. A relaxation stops, often at its first step in the second functional, once it is predicted to gain under 4 meV more in the first or 8 meV in the second, and that gain is counted. One that runs out of steps may have up to 50 meV left. The size correction (after Kumagai and Oba) uses a static permittivity of 41.", "Where Sc has a partly filled d or f shell, its levels are less sure, since its structures and spins are r²SCAN's, and a hybrid too can misplace such a shell.", "Only the nearest neighbours are listed, so longer bonds may be left out.", "A shallow level's depth isn't the hybrid's own, since the model takes its mass and permittivity from the study in r²SCAN.", "The remaining notes are on the crystal's structure and ground state.", "The measured crystal that matches it was made under high pressure, and may be only metastable at normal pressure.", "A real form can lie above another if it is made at high pressure or temperature. DFT can also misrank two forms, as r²SCAN puts rutile above anatase, and hcp Co above bcc.", "The gap in r²SCAN is typically 20 to 30% too narrow, by our tests.", "With spin–orbit coupling a gap in r²SCAN is usually too narrow, so it needn't be nearer the real one than the gap without."], "caution": "Some of these results are doubtful; see the notes after them.", "values": {"host_band_gap_eV": 1.95, "stable_charges": [0, -1], "transition_levels": [{"charges": "0/-1", "above_valence_band_eV": 0.0, "below_conduction_band_eV": 1.95, "kind": "shallow acceptor"}]}, "structure": {"cell": {"a": 6.708}, "sites": [["Hf", "12a", 0.375, 0, 0.25], ["N", "16c", 0.0649, 0.0649, 0.0649]], "relaxed_in": "r²SCAN", "starting_structure": "a measured one from the Crystallography Open Database"}, "ground_state": {"method": "r²SCAN", "program": "our DFT code", "energy_above_hull_meV_per_atom": 87, "magnetic_order": "none"}, "notes_on_the_results": {"notes": ["VASP then ran HSE06 on two of the defect's structures and on the perfect cell, with the atoms held. Those are the states that were stable in r²SCAN or might become so, and the hybrid hasn't tested any other charge. The valence-band top is the perfect cell's highest level, moved by r²SCAN's step from its k-point to the true top, and the gap of 1.9 eV is HSE06's by our DFT code. These values leave out spin–orbit coupling, which narrows the ground state's gap by 0.11 eV.", "As the Fermi level rises through the gap, the defect's charge goes from 0 to −1. (0/−1) is shallow: no deeper state of its hole was found, and a hydrogen-like model with a calculated band mass of 0.84 free-electron masses binds it by under 0.01 eV. No positive state was found to be stable in the gap.", "Counting from the valence-band top, the study from r²SCAN's energies, in the same gap, has (0/−1) shallow, under 0.01 eV from the valence-band top by a hydrogen-like model.", "At a charge of −1, it has 8 N at 2.21 to 2.50 Å, where Hf had 8 N at 2.19 to 2.46 Å.", "In HSE06 some of the charge is in a band at a charge of 0, so that state is left out.", "These further numbers aren't settled. A state at a charge of 0 isn't counted, since some of the charge is in a band. If it is counted, then by HSE06's own states, at 0 and −1, (0/−1) lies 0.01 eV inside the valence band. The energy of so spread a hole depends on the cell. At its one k-point, the perfect crystal's highest filled level lies 0.29 eV below the valence-band top, and the hole gains up to 0.22 eV by exchange with itself.", "The remaining notes are on the crystal's structure and ground state.", "The crystal lies 87 meV per atom above another structure of this formula, one from OQMD in space group C2/m."]}, "run_times": {"this_property": ["Our DFT code, HSE06 single point with band energies (14 atoms, 5×5×5 k-mesh, bands at 1 k-point): 54 s on 16 vCPUs (AMD EPYC).", "Our DFT code, r²SCAN single point with band energies (14 atoms, 5×5×5 k-mesh, bands at 4 k-points): 10 s on 4 vCPUs (AMD EPYC).", "Our DFT code, r²SCAN DFPT Γ-point phonons, permittivity and Born charges with their ground state (14 atoms, 6×6×6 k-mesh, further k-points of its own for the field's response): 65 s on 16 vCPUs (AMD EPYC).", "pydefect, finite-size charge corrections, 8 runs: 2 to 4 s each on 4 vCPUs (AMD EPYC), summing to 21 s.", "Its runs, timed or not, include those on the perfect crystal, and the semilocal search for the defect's structures."]}}